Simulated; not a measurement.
{"formula": "Ba2Gd2Si4O13", "space_group": "C2/c", "property": "a calculation that gave no result", "of": {"calculation": "magnetocrystalline anisotropy", "settings": {"functional": "r2SCAN", "self-consistent": true}}, "method": {"name": "magnetocrystalline anisotropy, for the crystal as relaxed in r²SCAN", "program": "dft"}, "notes": ["The remaining notes are on the crystal's structure and ground state.", "The gap in r²SCAN is typically 20 to 30% too narrow, by our tests.", "r²SCAN can choose the wrong magnetic order, or give one to a crystal that really has none."], "caution": "The crystal's structure or ground state is in some doubt; see the notes after the results.", "structure": {"cell": {"a": 12.919, "b": 5.228, "c": 17.552, "beta": 104.08}, "sites": [["Ba", "8f", 0.1627, 0.0036, 0.3331], ["Gd", "8f", 0.1144, 0.0108, 0.5845], ["Si", "8f", 0.0623, 0.4541, 0.1836], ["Si", "8f", 0.1186, 0.4667, 0.9566], ["O", "4e", 0, 0.3549, 0.25], ["O", "8f", 0.0188, 0.3566, 0.4004], ["O", "8f", 0.071, 0.178, 0.9622], ["O", "8f", 0.0813, 0.2445, 0.6892], ["O", "8f", 0.1572, 0.4006, 0.5411], ["O", "8f", 0.1647, 0.2727, 0.1932], ["O", "8f", 0.2063, 0.4579, 0.9043]], "relaxed_in": "r²SCAN", "starting_structure": "a measured one from the Crystallography Open Database"}, "ground_state": {"method": "r²SCAN", "program": "dft", "energy_above_hull_meV_per_atom": 0, "magnetic_order": "antiferromagnetic", "kind_of_order_is_decided_in_this_method": false}, "notes_on_the_results": {"notes": ["The anisotropy is not settled, since the spins' response to spin–orbit coupling comes out unstable. An unstable response may be the method's fault, or the calculated collinear order may be no minimum.", "The remaining notes are on the crystal's structure and ground state.", "The magnetic order is undecided, since the lowest states are too close to rank with confidence."]}, "run_times": {"this_calculation": ["r²SCAN single point with force-theorem magnetic anisotropy, stopped by an error, 3 runs (42 atoms, 25 k-points, spin-polarised): 2.6 to 4.1 min each on 16 vCPUs (AMD EPYC), summing to 11 min."]}}